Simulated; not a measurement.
{"formula": "YCu3Mn4O12", "space_group": "Im-3", "property": "band gap", "method": {"name": "HSE06, without phonons or spin–orbit coupling", "program": "dft", "known_error": "In our tests HSE06 and r²SCAN disagreed on which magnets are half-metals, as on Co₂MnSi and Co₂FeSi, and we have no test of one spin's gap against measurement."}, "notes": ["HSE06 exaggerates a metal's splitting of the spins, and can make a half-metal of one that really has no such gap, or no moments.", "The calculation keeps the crystal's symmetry, so it could miss a gap that needs orbitals or charges to order, or atoms to pair.", "The remaining notes are on the crystal's structure and ground state.", "r²SCAN binds monovalent Cu in oxides too weakly against divalent Cu and the metal, by about 0.1 eV for each Cu atom in our test against measurement. So it makes Cu₂O unstable against CuO and Cu, though the real one is stable.", "r²SCAN+U can choose the wrong magnetic order, or give one to a crystal that really has none."], "caution": "The crystal's structure or ground state is in some doubt; see the notes after the results.", "values": {"band_gap_eV": 0.0, "gap_of_one_spin_eV": 3.32, "sizes_of_the_largest_moments_within_atomic_spheres_μB": {"Mn": 2.9, "Cu": 0.72}}, "structure": {"cell": {"a": 7.256}, "sites": [["Y", "2a", 0, 0, 0], ["Cu", "6b", 0, 0.5, 0.5], ["Mn", "8c", 0.25, 0.25, 0.25], ["O", "24g", 0, 0.1772, 0.298]], "relaxed_in": "r²SCAN+U (U = 1.7 eV on Mn)", "starting_structure": "a calculated one from the Materials Project"}, "ground_state": {"method": "r²SCAN+U", "program": "dft", "energy_above_hull_meV_per_atom": 11, "band_gap_eV": 0.0, "magnetic_order": "ferrimagnetic"}, "notes_on_the_results": {"notes": ["It is a half-metal in HSE06: the minority spin has a gap of 3.32 eV, with the Fermi level about 1.7 eV above the gap's lower edge.", "In r²SCAN+U it is a half-metal too.", "The remaining notes are on the crystal's structure and ground state.", "The crystal's relaxation began in space group Immm with 20 atoms in the primitive cell, and ended within 0.03 Å of the higher symmetry of space group Im-3.", "The crystal comes out as a metal with its U, which suits insulators: a U favours moments, and an order of charges or orbitals that would open a gap can be missed."]}, "run_times": {"this_property": ["HSE06 single point with band energies, 2 runs (20 atoms, 96 k-points, bands at 2 k-points, spin-polarised): 3.0 to 3.6 h each on 16 vCPUs (AMD EPYC).", "PBEsol+U single point, 6 runs (20 atoms, 16 k-points, spin-polarised): 9 to 13 s each on 4 vCPUs (AMD EPYC), summing to 68 s.", "PBEsol+U search for the lowest filling of the orbitals (20 atoms, 16 k-points, spin-polarised, light settings): 11 s on 4 vCPUs (AMD EPYC).", "Together these used 106 vCPU-hours."]}}